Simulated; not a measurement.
{"formula": "Ca2Mg(PO4)2·2H2O", "space_group": "P-1", "property": "band gap", "method": {"name": "HSE06, without phonons or spin–orbit coupling, but for the values that name the coupling", "program": "dft"}, "notes": ["Coordinates of k are in the reciprocal axes of the conventional cell."], "values": {"band_gap_eV": 7.48, "gap_type": "indirect", "valence_top_at": "zone-boundary point k = (0, 0.5, −0.5)", "conduction_bottom_at": "Γ", "least_direct_gap_eV": 7.61, "least_direct_gap_at": "Γ", "band_gap_with_spin_orbit_eV": 7.48}, "structure": {"cell": {"a": 5.438, "b": 5.718, "c": 6.779, "alpha": 107.44, "beta": 97.22, "gamma": 108.65}, "sites": [["Ca", "2i", 0.3479, 0.6987, 0.2391], ["Mg", "1a", 0, 0, 0], ["H", "2i", 0.0803, 0.1698, 0.6831], ["H", "2i", 0.1457, 0.1231, 0.3974], ["P", "2i", 0.3359, 0.6658, 0.7559], ["O", "2i", 0.0686, 0.9497, 0.2779], ["O", "2i", 0.1063, 0.666, 0.8719], ["O", "2i", 0.2799, 0.3769, 0.6144], ["O", "2i", 0.3655, 0.8425, 0.6244], ["O", "2i", 0.4038, 0.2543, 0.0713]], "relaxed_in": "r²SCAN", "starting_structure": "a measured one from the Crystallography Open Database"}, "ground_state": {"method": "r²SCAN", "program": "dft", "energy_above_hull_meV_per_atom": 0, "band_gap_eV": 6.35, "magnetic_order": "none"}, "notes_on_the_results": {"notes": ["Spin–orbit coupling doesn't change the gap in r²SCAN on this structure, and so is taken not to change HSE06's."], "on_the_method": {"known_error": "In our tests on 19 crystals other than halides to which it gave over 6 eV, HSE06 missed the measured gap, mostly an edge of absorption, by 0.65 eV on average, and was usually too narrow."}}, "run_times": {"this_property": ["HSE06 single point with band energies (19 atoms, 36 k-points, bands at 6 k-points): 18 s on 16 vCPUs (AMD EPYC).", "r²SCAN+SOC single point with band energies (19 atoms, 60 k-points, with a search for the band edges over many further k-points): 10 s on 16 vCPUs (AMD EPYC).", "Together these used 7.5 vCPU-minutes.", "Of these, the runs added for a study of the band edges with spin–orbit coupling (methods run: r²SCAN+SOC) used 2.7 vCPU-minutes.", "A calculation may also rest on runs that weren't added for it."]}}